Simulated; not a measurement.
{"defect": "a vacancy of Si", "place": "8.5 Å into the Si from interface 2, the lower (001) face of Si under HfO₂", "stack": "HfO₂ on Si(001)", "series": ["the Si vacancy in a stack of HfO₂ on Si(001), by its depth at interface 2, the lower (001) face of Si under HfO₂"], "model": "The clean cell has 237 atoms and is 10.9 × 10.9 Å in the plane. It repeats 17 Å of Si and 14 Å of amorphous HfO₂, with no vacuum. The cell is a periodic stack of 17 Å of Si(001), at its own r²SCAN lattice in the plane, and 14 Å of amorphous HfO₂, of about 10.0 g/cm³. The channel's two faces have 24 Si–O and 4 Si–H bonds, and 2 Si–Si between their own atoms. The film has just enough oxygen to close every shell. The learned potentials NEP89 and PET-MAD melted the film and cooled it over about 160 ps, with restraints that kept the faces' chosen bonds, the layers and a small dipole, and kept it from crystallising. It was chosen from several such quenches for a clean gap and a weak field in the channel, in r²SCAN. r²SCAN made and undid 24 defects in it, to let it settle, and relaxed its atoms and its period. A real interface has many local structures, and this is only one model.", "method": "Plane-wave PAW DFT in our DFT code, with waves that fade out about a cutoff of 510 eV and end at 561, the one k-point (¼, ¼, ¼) and 0.01 eV of Gaussian smearing. The meta-GGA r²SCAN and the screened hybrid HSE06 each relaxed all the atoms, at a fixed lattice. The learned potential PET-MAD, which knows no charge, relaxed 64 starts near this site and proposed 30 forms. Rough neutral single points, and then the relaxed states' orbitals, suggested which charges could be stable with the Fermi level between about -0.2 and 1.4 eV on HSE06's scale below. No charge past ±4 was tried, nor past ±2 in a cell that differs from the clean one only by an O atom or an added H. r²SCAN relaxed the likeliest forms, and some that were built by rule, with the charge +2, +1, 0, −1, −2, −3 or −4. In each charge that it held, it also relaxed any new form among the lowest two that another learned potential found from those forms and 32 or more distortions. That search had two rounds, whose starts and forms are counted together, repeats included. The second had more and other distortions, and handed up to twice as many forms to r²SCAN. HSE06 relaxed the lowest of them and further starts, with the charge +2, +1, 0, −1, −2 or −3. Each charge's lowest state was then solved again, in every functional, with a free spin and a search for lower electronic states. A charge counts only if it stays at the defect. Its periodic images are removed by this study's own solution of Komsa and Pasquarello's model, with a Gaussian charge and a fitted dipole between layers of calculated permittivity, lined up at the far atoms. As a check, HSE06 relaxed each state again in a cell of twice the area, without that search. A layer's band edges are calculated apart, in the same functional on a k-mesh, and lined up by the potential at its inner atoms. They are the bulk material's, and lack a thin layer's confinement, though a monolayer's are those of the lone sheet. A crystal's have r²SCAN's shift from spin–orbit coupling, which nothing else has, and a glass's lie in the tails of its bands. No energy has vibrations or temperature.", "known_errors": "Against 10 measured levels of dangling bonds at Si and SiC under SiO₂, HSE06 was 0.58 eV off on average (28% of the gap). That failed our check, as it did no better between like cases than predicting no change. On Si its +1/0 levels were on average 0.31 eV too low (28%), and its 0/−1 levels 0.13 eV too high (12%). On SiC those of a C adatom over a second-layer C, which may not be the measured centre, were 2.01 eV too high (62%). Against 46 measured levels of main-group defects in bulk crystals, placed in the middle of such stacks' channels, HSE06 gave a value for 43, and was 0.13 eV off on average (7% of the gap). That missed our marks, but beat predicting no change between like cases. Against 24 measured levels of transition metals placed likewise, HSE06 was 0.18 eV off on average (13% of the gap). That passed our check. Against 9 measured levels in insulators, which are less surely assigned, HSE06 gave a value for 7, and was 0.54 eV off on average (8% of the insulator's calculated gap), mostly too low. That missed our marks, but beat predicting no change between like cases. Against 36 measured valence offsets at insulators, HSE06 was 0.73 eV off on average (36% of their size), mostly too low. That missed our marks, but beat predicting no change between like cases. HSE06's isotropic hyperfine couplings were a median of 22% from 9 measured ones. That missed our marks, but beat predicting no change between like cases. This stack's HSE06 barrier for holes from Si into amorphous HfO₂, as a mean over its interfaces, is 0.20 eV (8%) under the median of 6 laboratories' measurements, which span 0.6 eV. This stack's HSE06 barrier for electrons from the valence edge of Si into amorphous HfO₂, as a mean over its interfaces, is 0.07 eV (2%) under one laboratory's measurement. A 4×4 k-mesh moved r²SCAN's formation energies of seven defects by up to 0.03 eV (about 1%) in a stack on Si that is 12 Å wide, and a Si vacancy's by 0.18 eV (about 5%) in one of 11 Å. The search for forms had one round unless the method says two, and it can miss a lower one, above all in a glass. After one round, a harder search put some charge over 0.1 eV lower in r²SCAN in 18 of 70 random defects, by 0.55 eV on average (19% of those formation energies) and up to 1.3. After two, a third round did so in 8 of 50 others, by 0.47 eV on average (23% of those formation energies) and up to 1.0. A state with fewer than two unpaired electrons had our DFT code's light search for lower electronic states, and its standard one lowered none of 180 such states. In 139 defects, VASP's r²SCAN levels on the same structures differed by 0.02 eV on average (0.8% of the first layer's HSE06 gap).", "notes": ["In r²SCAN charge +2 lies 0.13 eV lower, by its relaxation alone, once the defect has moved to a site nearby, which isn't counted here.", "In r²SCAN charge +1 lies 0.11 eV lower, by its relaxation alone, once the defect has moved to a site nearby, which isn't counted here.", "In r²SCAN charge −2 lies 0.36 eV lower, by its relaxation alone, once the defect has moved to a site nearby, which isn't counted here.", "In charge −1 the atoms ended in different forms in HSE06 and r²SCAN, so part of their difference is one of structure.", "At a level outside the gap of Si, one of the two charges would in time give its carrier to those bands. It stays at the defect here, since this thin cell's gap is wider or its own atoms hold it."], "conventions": "Edges, levels and orbitals count from each functional's own valence edge of Si, where that layer comes nearest to the defect. A formation energy has the Fermi level there, and exchanges atoms with Si. A solid element has its r²SCAN structure, a dense k-mesh, and no spin unless it's Cr, Mn, Fe, Co or Ni. Atoms keep their numbers in the clean stack. The near atoms' places count from the defect's centre, with z across the layers. Each is at its periodic image nearest that, so a bond may cross the cell's edge. An IAO charge is an atom's charge in our DFT code's intrinsic atomic orbitals. A distortion includes any shift of whole layers against each other, which so small a cell can exaggerate.", "the_site_in_the_clean_stack_in_HSE06": {"atoms": [{"atom": "Si56", "bonds_angstrom": ["Si 2.344", "Si 2.349", "Si 2.352", "Si 2.352"], "bond_angles_degrees": [107.8, 108.7, 109.2, 110.0, 110.1, 111.0], "iao_charge": 0.0}], "distances_between_its_neighbours_angstrom": [3.79, 3.81, 3.83, 3.85, 3.86, 3.87]}, "band_edges_eV": {"HSE06": {"Si": {"valence": 0.0, "conduction": 1.13}, "amorphous HfO₂": {"valence": -2.77, "conduction": 2.78}}, "HISS": {"Si": {"valence": 0.0, "conduction": 1.41}, "amorphous HfO₂": {"valence": -3.12, "conduction": 3.24}}, "TASK": {"Si": {"valence": 0.0, "conduction": 1.0}, "amorphous HfO₂": {"valence": -2.5, "conduction": 2.81}}, "r²SCAN": {"Si": {"valence": 0.0, "conduction": 0.76}, "amorphous HfO₂": {"valence": -2.25, "conduction": 2.19}}, "G₀W₀ from HSE06, in the bulk crystal, on HSE06's scale, with no like correction to the defect's levels": {"known_error": "G₀W₀'s edges aren't shown to be better than the hybrids'. It has no vertex terms or vibrations, its gap of Si is 1.41 eV, or 26% over the 1.12 measured at room temperature, and a start from r²SCAN made seven crystals' gaps 6 to 15% narrower.", "Si": {"valence": -0.55, "conduction": 0.86}}}, "lowest held charges as the Fermi level rises through the gap of Si": {"HSE06": ["+1", "0", "−1", "−2"], "HISS": ["+1", "0", "−1"], "TASK": ["0", "−1", "−2"], "r²SCAN": ["+1", "0", "−1"]}, "charge_transition_levels": [{"charges": "+2/+1", "eV": {"HSE06": -0.23, "HISS": -0.08, "TASK": -0.53, "r²SCAN": -0.37}, "against Si": {"under the valence edge": ["HSE06", "HISS", "TASK", "r²SCAN"]}, "in_HSE06": {"both_charges_can_be_the_lowest": true, "mass_weighted_distortion_angstrom_root_u": 4.6, "from the edges of Si, eV": {"over_valence": -0.23, "under_conduction": 1.35}, "from the edges of amorphous HfO₂, eV": {"over_valence": 2.54, "under_conduction": 3.01}, "at the fixed atoms of charge +2": {"vertical_level_eV": -0.01, "relaxation_energy_eV": 0.22}, "at the fixed atoms of charge +1": {"vertical_level_eV": -0.41, "relaxation_energy_eV": 0.19}, "eV in a cell of twice the area": -0.09}}, {"charges": "+1/0", "eV": {"HSE06": 0.12, "HISS": 0.46, "TASK": -0.17, "r²SCAN": 0.03}, "against Si": {"in the gap": ["HSE06", "HISS", "r²SCAN"], "under the valence edge": ["TASK"]}, "in_HSE06": {"both_charges_can_be_the_lowest": true, "mass_weighted_distortion_angstrom_root_u": 6.5, "from the edges of Si, eV": {"over_valence": 0.12, "under_conduction": 1.01}, "from the edges of amorphous HfO₂, eV": {"over_valence": 2.89, "under_conduction": 2.67}, "at the fixed atoms of charge +1": {"vertical_level_eV": 0.42, "relaxation_energy_eV": 0.3}, "eV in a cell of twice the area": -0.02}}, {"charges": "0/−1", "eV": {"HSE06": 0.78, "HISS": 0.95, "TASK": 0.66, "r²SCAN": 0.49}, "against Si": {"in the gap": ["HSE06", "HISS", "TASK", "r²SCAN"]}, "in_HSE06": {"both_charges_can_be_the_lowest": true, "mass_weighted_distortion_angstrom_root_u": 7.8, "that without the shift of the whole Si against the rest": 6.8, "note": "The two charges differ in their bonds, so the distortion and any relaxation energy include that rebonding, which may have a barrier.", "from the edges of Si, eV": {"over_valence": 0.78, "under_conduction": 0.35}, "from the edges of amorphous HfO₂, eV": {"over_valence": 3.55, "under_conduction": 2.01}, "at the fixed atoms of charge 0": {"vertical_level_eV": 1.13, "relaxation_energy_eV": 0.36}, "at the fixed atoms of charge −1": {"vertical_level_eV": 0.5, "relaxation_energy_eV": 0.28}, "eV in a cell of twice the area": 0.82}}, {"charges": "−1/−2", "eV": {"HSE06": 1.07, "HISS": 1.49, "TASK": 0.91, "r²SCAN": 0.83}, "against Si": {"in the gap": ["HSE06", "TASK"], "over the conduction edge": ["HISS", "r²SCAN"]}, "in_HSE06": {"both_charges_can_be_the_lowest": true, "note": "The two charges differ in their bonds, so the distortion and any relaxation energy include that rebonding, which may have a barrier.", "from the edges of Si, eV": {"over_valence": 1.07, "under_conduction": 0.06}, "from the edges of amorphous HfO₂, eV": {"over_valence": 3.84, "under_conduction": 1.72}, "at the fixed atoms of charge −1": {"vertical_level_eV": 1.43, "relaxation_energy_eV": 0.36}, "at the fixed atoms of charge −2": {"vertical_level_eV": 0.77, "relaxation_energy_eV": 0.3}, "eV in a cell of twice the area": 1.1}}], "U = E(q+1) + E(q−1) − 2E(q), in eV, by q": {"+1": {"HSE06": 0.35, "HISS": 0.53, "TASK": 0.36, "r²SCAN": 0.39}, "0": {"HSE06": 0.66, "HISS": 0.5, "TASK": 0.84, "r²SCAN": 0.47}, "−1": {"HSE06": 0.29, "HISS": 0.54, "TASK": 0.24, "r²SCAN": 0.34}, "−2": {"r²SCAN": 0.62}}, "charge_states": [{"charge": "+2", "formation_energy_eV": {"HSE06": 4.09, "HISS": 4.19, "r²SCAN": 4.23}, "in_HSE06": {"net_spin_moment_mu_B": 0, "atoms": [{"atom": "Si61", "bonds_angstrom": {"Si70": 2.347, "Si71": 2.351, "Si53": 2.369}, "bond_angles_degrees": [107.8, 108.7, 108.8], "iao_charge": 0.02, "iao_charge_in_the_clean_stack": 0.0}, {"atom": "Si47", "bonds_angstrom": {"Si55": 2.342, "Si39": 2.345, "Si40": 2.359}, "bond_angles_degrees": [109.8, 109.9, 110.3], "iao_charge": 0.02, "iao_charge_in_the_clean_stack": 0.0}, {"atom": "Si46", "bonds_angstrom": {"Si49": 2.331, "Si38": 2.337, "Si35": 2.342}, "bond_angles_degrees": [112.1, 113.1, 113.3], "iao_charge": 0.08, "iao_charge_in_the_clean_stack": 0.0}, {"atom": "Si64", "bonds_angstrom": {"Si72": 2.334, "Si67": 2.347, "Si51": 2.353}, "bond_angles_degrees": [111.6, 112.9, 113.6], "iao_charge": 0.1, "iao_charge_in_the_clean_stack": 0.0}, {"atom": "O123", "bonds_angstrom": {"Si5": 1.627, "Hf169": 2.07}, "bond_angles_degrees": [138.8], "iao_charge": -0.87, "iao_charge_in_the_clean_stack": -0.88}, {"atom": "Hf211", "bonds_angstrom": {"O184": 1.99, "O181": 1.991, "O175": 2.05, "O131": 2.056, "O202": 2.08}, "iao_charge": 1.55, "iao_charge_in_the_clean_stack": 1.56}], "distances_across_the_defect_angstrom": {"Si61–Si47": 3.71, "Si61–Si64": 3.82, "Si61–Si46": 3.88, "Si47–Si64": 3.89, "Si47–Si46": 3.98, "Si46–Si64": 4.04}, "broken_bonds_angstrom": {"O123–Hf211": 3.02}, "largest_move_of_a_host_atom_angstrom": {"within 5 Å": 0.13, "beyond": 0.4}, "localised_orbitals": [{"eV": 0.03, "spin": "both", "filling": 0.0, "share_on_the_near_atoms": 0.65, "largest_shares": {"Si64": 0.27, "Si61": 0.17}}, {"eV": 0.25, "spin": "both", "filling": 0.0, "share_on_the_near_atoms": 0.65, "largest_shares": {"Si46": 0.17, "Si61": 0.14, "Si64": 0.09, "Si47": 0.07}}, {"eV": 0.39, "spin": "both", "filling": 0.0, "share_on_the_near_atoms": 0.67, "largest_shares": {"Si47": 0.25, "Si46": 0.18, "Si55": 0.04}}], "included_correction_for_periodic_images_eV": 0.15, "near_atoms_angstrom": {"Si61": [-1.32, -1.29, 1.34], "Si47": [-1.38, 1.36, -1.25], "Si46": [1.45, -1.44, -1.38], "Si64": [1.38, 1.41, 1.49], "Si40": [0.02, 2.71, -2.59], "Si39": [-2.71, -0.02, -2.6], "Si70": [0.05, -2.62, 2.7], "Si53": [-2.7, -2.7, 0.04], "Si38": [-0.02, -2.73, -2.67], "Si51": [2.71, 2.71, 0.04], "Si72": [-0.13, 2.66, 2.75], "Si35": [2.77, 0.01, -2.65], "Si71": [-2.68, 0.01, 2.75], "Si49": [2.72, -2.72, 0.09], "Si55": [-2.74, 2.71, 0.09], "Si67": [2.69, -0.04, 2.79], "Si32": [1.4, 1.4, -3.94], "Si5": [-2.51, 5.4, -8.04], "O123": [-2.93, -4.66, -9.38], "Hf169": [-2.01, -3.74, -10.99], "O181": [-3.17, 3.76, -10.84], "O202": [4.9, 3.5, -11.3], "Hf211": [-4.56, 4.98, -11.59], "O175": [4.68, -4.71, -11.71], "O131": [-3.17, -4.58, -12.32], "O184": [-4.57, 4.54, -13.54]}}, "change of HSE06's formation energy in a cell of twice the area, eV": -0.04}, {"charge": "+1", "formation_energy_eV": {"HSE06": 3.86, "HISS": 4.11, "r²SCAN": 3.86}, "in_HSE06": {"net_spin_moment_mu_B": 1, "atoms": [{"atom": "Si61", "bonds_angstrom": {"Si53": 2.381, "Si71": 2.385, "Si70": 2.455}, "bond_angles_degrees": [98.3, 99.9, 105.9], "iao_charge": -0.03, "iao_charge_in_the_clean_stack": 0.0}, {"atom": "Si47", "bonds_angstrom": {"Si39": 2.364, "Si55": 2.381, "Si40": 2.468}, "bond_angles_degrees": [99.7, 101.4, 106.6], "iao_charge": 0.0, "iao_charge_in_the_clean_stack": 0.0}, {"atom": "Si46", "bonds_angstrom": {"Si49": 2.315, "Si35": 2.321, "Si38": 2.326}, "bond_angles_degrees": [114.5, 116.2, 117.2], "iao_charge": 0.16, "iao_charge_in_the_clean_stack": 0.0}, {"atom": "Si64", "bonds_angstrom": {"Si51": 2.334, "Si67": 2.339, "Si72": 2.347}, "bond_angles_degrees": [110.3, 110.7, 111.2], "iao_charge": -0.05, "iao_charge_in_the_clean_stack": 0.0}, {"atom": "O123", "bonds_angstrom": {"Si5": 1.633, "Hf169": 2.076}, "bond_angles_degrees": [138.3], "iao_charge": -0.87, "iao_charge_in_the_clean_stack": -0.88}, {"atom": "Hf211", "bonds_angstrom": {"O181": 1.988, "O184": 1.994, "O175": 2.052, "O131": 2.054, "O202": 2.083}, "iao_charge": 1.55, "iao_charge_in_the_clean_stack": 1.56}], "distances_across_the_defect_angstrom": {"Si61–Si47": 2.93, "Si61–Si64": 3.66, "Si47–Si64": 3.68, "Si61–Si46": 3.88, "Si47–Si46": 3.94, "Si46–Si64": 4.16}, "broken_bonds_angstrom": {"O123–Hf211": 2.98}, "largest_move_of_a_host_atom_angstrom": {"within 5 Å": 0.46, "beyond": 0.36}, "hirshfeld_spins": {"Si64": 0.45}, "hyperfine_couplings_MHz": [{"atom": "Si64", "isotope": "Si-29", "isotropic": -267.7, "principal_values": [-382.2, -210.7, -210.2]}, {"atom": "Si61", "isotope": "Si-29", "isotropic": -100.0, "principal_values": [-111.4, -95.8, -92.9]}, {"atom": "Si59", "isotope": "Si-29", "isotropic": -37.5, "principal_values": [-46.2, -33.7, -32.6]}, {"atom": "Si51", "isotope": "Si-29", "isotropic": -7.2, "principal_values": [-11.3, -6.6, -3.9]}], "localised_orbitals": [{"eV": -0.36, "spin": "up", "filling": 1.0, "share_on_the_near_atoms": 0.55, "largest_shares": {"Si64": 0.25, "Si61": 0.06}}, {"eV": 0.42, "spin": "down", "filling": 0.0, "share_on_the_near_atoms": 0.64, "largest_shares": {"Si46": 0.3, "Si61": 0.06, "Si64": 0.05}}, {"eV": 0.48, "spin": "up", "filling": 0.0, "share_on_the_near_atoms": 0.62, "largest_shares": {"Si46": 0.37}}, {"eV": 0.8, "spin": "down", "filling": 0.0, "share_on_the_near_atoms": 0.64, "largest_shares": {"Si64": 0.25, "Si46": 0.08, "Si61": 0.06, "Si47": 0.05}}], "included_correction_for_periodic_images_eV": 0.02, "near_atoms_angstrom": {"Si47": [-1.36, 1.06, -0.99], "Si61": [-1.32, -1.04, 1.06], "Si64": [1.39, 1.38, 1.44], "Si46": [1.55, -1.56, -1.49], "Si40": [-0.03, 2.55, -2.44], "Si70": [-0.01, -2.47, 2.56], "Si39": [-2.72, -0.05, -2.57], "Si53": [-2.71, -2.68, 0.03], "Si71": [-2.68, 0.03, 2.7], "Si55": [-2.73, 2.67, 0.09], "Si72": [-0.07, 2.68, 2.74], "Si51": [2.73, 2.73, 0.08], "Si35": [2.79, 0.01, -2.67], "Si38": [-0.04, -2.77, -2.69], "Si49": [2.74, -2.74, 0.1], "Si67": [2.72, 0.02, 2.8], "Si32": [1.36, 1.36, -3.9], "Si5": [-2.53, 5.35, -8.05], "O123": [-2.95, -4.7, -9.39], "Hf169": [-2.01, -3.74, -10.97], "O181": [-3.2, 3.73, -10.86], "O202": [4.89, 3.51, -11.31], "Hf211": [-4.55, 4.99, -11.59], "O175": [4.67, -4.7, -11.71], "O131": [-3.16, -4.58, -12.31], "O184": [-4.57, 4.56, -13.54]}}, "change of HSE06's formation energy in a cell of twice the area, eV": 0.1}, {"charge": "0", "formation_energy_eV": {"HSE06": 3.98, "HISS": 4.57, "r²SCAN": 3.89}, "in_HSE06": {"net_spin_moment_mu_B": 0, "atoms": [{"atom": "Si61", "bonds_angstrom": {"Si71": 2.36, "Si53": 2.364, "Si70": 2.485}, "bond_angles_degrees": [97.8, 98.5, 106.5], "iao_charge": -0.04, "iao_charge_in_the_clean_stack": 0.0}, {"atom": "Si47", "bonds_angstrom": {"Si39": 2.347, "Si55": 2.359, "Si40": 2.503}, "bond_angles_degrees": [98.6, 100.6, 107.2], "iao_charge": 0.01, "iao_charge_in_the_clean_stack": 0.0}, {"atom": "Si46", "bonds_angstrom": {"Si49": 2.354, "Si35": 2.354, "Si38": 2.502}, "bond_angles_degrees": [99.3, 100.8, 108.2], "iao_charge": 0.01, "iao_charge_in_the_clean_stack": 0.0}, {"atom": "Si64", "bonds_angstrom": {"Si51": 2.357, "Si67": 2.369, "Si72": 2.492}, "bond_angles_degrees": [99.8, 99.9, 107.8], "iao_charge": -0.04, "iao_charge_in_the_clean_stack": 0.0}, {"atom": "O123", "bonds_angstrom": {"Si5": 1.638, "Hf169": 2.061}, "bond_angles_degrees": [138.9], "iao_charge": -0.87, "iao_charge_in_the_clean_stack": -0.88}, {"atom": "Hf211", "bonds_angstrom": {"O181": 1.984, "O184": 1.996, "O175": 2.053, "O131": 2.054, "O202": 2.086}, "iao_charge": 1.55, "iao_charge_in_the_clean_stack": 1.56}], "distances_across_the_defect_angstrom": {"Si61–Si47": 2.87, "Si46–Si64": 2.93, "Si61–Si64": 3.5, "Si47–Si64": 3.51, "Si61–Si46": 3.51, "Si47–Si46": 3.55}, "broken_bonds_angstrom": {"O123–Hf211": 3.01}, "largest_move_of_a_host_atom_angstrom": {"within 5 Å": 0.5, "beyond": 0.4}, "localised_orbitals": [{"eV": 1.09, "spin": "both", "filling": 0.0, "share_on_the_near_atoms": 0.63, "largest_shares": {"Si46": 0.19, "Si64": 0.15, "Si72": 0.06, "Si38": 0.06}}, {"eV": 1.17, "spin": "both", "filling": 0.0, "share_on_the_near_atoms": 0.64, "largest_shares": {"Si47": 0.19, "Si61": 0.16, "Si70": 0.06, "Si40": 0.06}}], "included_correction_for_periodic_images_eV": 0.0, "near_atoms_angstrom": {"Si47": [-1.43, 1.04, -0.96], "Si61": [-1.41, -1.02, 1.04], "Si46": [1.45, -1.04, -1.0], "Si64": [1.42, 1.03, 1.08], "Si40": [-0.05, 2.54, -2.41], "Si38": [0.06, -2.53, -2.46], "Si72": [-0.01, 2.47, 2.52], "Si70": [-0.04, -2.47, 2.52], "Si39": [-2.76, -0.02, -2.58], "Si35": [2.8, 0.02, -2.61], "Si49": [2.74, -2.68, 0.08], "Si51": [2.74, 2.69, 0.05], "Si71": [-2.73, -0.01, 2.71], "Si53": [-2.75, -2.7, 0.04], "Si55": [-2.77, 2.68, 0.08], "Si67": [2.74, -0.03, 2.73], "Si32": [1.38, 1.39, -3.86], "Si5": [-2.52, 5.38, -8.02], "O123": [-2.93, -4.67, -9.37], "Hf169": [-2.01, -3.73, -10.96], "O181": [-3.2, 3.75, -10.84], "O202": [4.88, 3.52, -11.31], "Hf211": [-4.56, 4.99, -11.58], "O175": [4.67, -4.7, -11.7], "O131": [-3.17, -4.57, -12.3], "O184": [-4.57, 4.57, -13.53]}}, "change of HSE06's formation energy in a cell of twice the area, eV": -0.04, "higher_forms_without_the_electronic_search": {"r²SCAN": [{"eV_higher": 0.16, "net_spin_moment_mu_B": 0}, {"eV_higher": 0.21, "net_spin_moment_mu_B": 0}]}}, {"charge": "−1", "formation_energy_eV": {"HSE06": 4.76, "HISS": 5.52, "r²SCAN": 4.38}, "in_HSE06": {"net_spin_moment_mu_B": 1, "atoms": [{"atom": "Si61", "bonds_angstrom": {"Si53": 2.382, "Si71": 2.384, "Si70": 2.479}, "bond_angles_degrees": [96.9, 98.2, 106.0], "iao_charge": -0.01, "iao_charge_in_the_clean_stack": 0.0}, {"atom": "Si47", "bonds_angstrom": {"Si55": 2.393, "Si39": 2.394, "Si40": 2.519}, "bond_angles_degrees": [96.2, 97.6, 104.1], "iao_charge": 0.06, "iao_charge_in_the_clean_stack": 0.0}, {"atom": "Si46", "bonds_angstrom": {"Si35": 2.336, "Si49": 2.339, "Si38": 2.361}, "bond_angles_degrees": [107.5, 108.2, 109.8], "iao_charge": -0.07, "iao_charge_in_the_clean_stack": 0.0}, {"atom": "Si64", "bonds_angstrom": {"Si51": 2.346, "Si67": 2.373, "Si72": 2.386}, "bond_angles_degrees": [102.2, 102.2, 103.3], "iao_charge": -0.25, "iao_charge_in_the_clean_stack": 0.0}], "distances_across_the_defect_angstrom": {"Si61–Si47": 2.7, "Si47–Si64": 3.3, "Si61–Si64": 3.42, "Si47–Si46": 3.56, "Si46–Si64": 3.59, "Si61–Si46": 3.6}, "largest_move_of_a_host_atom_angstrom": {"within 5 Å": 0.62, "beyond": 0.24}, "hirshfeld_spins": {"Si46": 0.41, "Si64": 0.08}, "hyperfine_couplings_MHz": [{"atom": "Si46", "isotope": "Si-29", "isotropic": -342.4, "principal_values": [-447.0, -290.9, -289.3]}, {"atom": "Si64", "isotope": "Si-29", "isotropic": -148.3, "principal_values": [-161.8, -142.9, -140.2]}, {"atom": "Si30", "isotope": "Si-29", "isotropic": -35.8, "principal_values": [-45.9, -31.2, -30.2]}, {"atom": "Si38", "isotope": "Si-29", "isotropic": -19.9, "principal_values": [-26.7, -17.8, -15.2]}], "localised_orbitals": [{"eV": 0.26, "spin": "up", "filling": 1.0, "share_on_the_near_atoms": 0.56, "largest_shares": {"Si46": 0.11, "Si64": 0.1, "Si61": 0.08, "Si47": 0.04}}, {"eV": 0.43, "spin": "down", "filling": 1.0, "share_on_the_near_atoms": 0.65, "largest_shares": {"Si64": 0.25, "Si61": 0.08, "Si51": 0.04, "Si47": 0.04}}, {"eV": 0.53, "spin": "up", "filling": 1.0, "share_on_the_near_atoms": 0.63, "largest_shares": {"Si64": 0.21, "Si46": 0.16, "Si72": 0.05, "Si38": 0.04}}, {"eV": 1.4, "spin": "down", "filling": 0.0, "share_on_the_near_atoms": 0.63, "largest_shares": {"Si46": 0.28, "Si64": 0.07, "Si38": 0.05}}, {"eV": 1.56, "spin": "up", "filling": 0.0, "share_on_the_near_atoms": 0.61, "largest_shares": {"Si47": 0.17, "Si61": 0.14, "Si40": 0.07, "Si70": 0.06}}, {"eV": 1.59, "spin": "down", "filling": 0.0, "share_on_the_near_atoms": 0.62, "largest_shares": {"Si47": 0.17, "Si61": 0.12, "Si40": 0.06, "Si70": 0.06}}], "included_correction_for_periodic_images_eV": 0.07, "near_atoms_angstrom": {"Si47": [-1.34, 0.93, -0.88], "Si61": [-1.4, -1.0, 0.99], "Si64": [1.21, 1.2, 1.2], "Si46": [1.35, -1.36, -1.3], "Si40": [-0.06, 2.48, -2.4], "Si70": [-0.04, -2.44, 2.5], "Si39": [-2.72, -0.08, -2.55], "Si72": [-0.02, 2.63, 2.66], "Si51": [2.68, 2.67, 0.11], "Si55": [-2.74, 2.62, 0.09], "Si67": [2.66, 0.07, 2.7], "Si35": [2.75, -0.07, -2.65], "Si38": [0.0, -2.75, -2.66], "Si71": [-2.72, 0.02, 2.69], "Si49": [2.7, -2.73, 0.03], "Si53": [-2.76, -2.71, 0.03], "Si32": [1.35, 1.32, -3.88]}}, "change of HSE06's formation energy in a cell of twice the area, eV": 0.0, "higher_forms_without_the_electronic_search": {"r²SCAN": [{"eV_higher": 0.05, "net_spin_moment_mu_B": 1}, {"eV_higher": 0.14, "net_spin_moment_mu_B": 1}]}}, {"charge": "−2", "formation_energy_eV": {"HSE06": 5.83, "HISS": 7.01, "r²SCAN": 5.21}, "in_HSE06": {"net_spin_moment_mu_B": 0, "atoms": [{"atom": "Si61", "bonds_angstrom": {"Si71": 2.362, "Si53": 2.371, "Si70": 2.418, "Si47": 2.583}, "bond_angles_degrees": [100.1, 100.2, 107.0, 107.3, 108.0, 132.1], "iao_charge": -0.09, "iao_charge_in_the_clean_stack": 0.0}, {"atom": "Si47", "bonds_angstrom": {"Si61": 2.583, "Si39": 2.585, "Si40": 2.629}, "bond_angles_degrees": [85.8, 96.6, 177.5], "iao_charge": 0.12, "iao_charge_in_the_clean_stack": 0.0}, {"atom": "Si46", "bonds_angstrom": {"Si35": 2.353, "Si38": 2.355, "Si49": 2.437}, "bond_angles_degrees": [99.5, 100.6, 108.5], "iao_charge": -0.12, "iao_charge_in_the_clean_stack": 0.0}, {"atom": "Si64", "bonds_angstrom": {"Si72": 2.363, "Si51": 2.367, "Si67": 2.429}, "bond_angles_degrees": [100.1, 102.2, 107.4], "iao_charge": -0.12, "iao_charge_in_the_clean_stack": 0.0}, {"atom": "Si55", "bonds_angstrom": {"Si60": 2.345, "Si63": 2.353, "Si44": 2.441}, "bond_angles_degrees": [100.2, 101.9, 106.5], "iao_charge": -0.12, "iao_charge_in_the_clean_stack": 0.0}], "distances_across_the_defect_angstrom": {"Si61–Si47": 2.58, "Si47–Si64": 2.68, "Si47–Si46": 2.7, "Si61–Si64": 3.47, "Si61–Si46": 3.55, "Si46–Si64": 3.57}, "new_bonds_angstrom": {"Si47–Si61": 2.58}, "broken_bonds_angstrom": {"Si47–Si55": 2.69}, "largest_move_of_a_host_atom_angstrom": {"within 5 Å": 1.17, "beyond": 0.26}, "localised_orbitals": [{"eV": 0.62, "spin": "both", "filling": 1.0, "share_on_the_near_atoms": 0.62, "largest_shares": {"Si64": 0.13, "Si40": 0.1, "Si39": 0.1, "Si61": 0.1}}, {"eV": 0.82, "spin": "both", "filling": 1.0, "share_on_the_near_atoms": 0.58, "largest_shares": {"Si46": 0.14, "Si55": 0.13, "Si47": 0.06, "Si40": 0.04}}, {"eV": 1.95, "spin": "both", "filling": 0.0, "share_on_the_near_atoms": 0.52, "largest_shares": {"Si47": 0.11, "Si40": 0.06, "Si64": 0.05, "Si55": 0.05}}], "included_correction_for_periodic_images_eV": 0.23, "near_atoms_angstrom": {"Si47": [-0.76, 0.64, -0.68], "Si64": [1.07, 1.33, 1.16], "Si61": [-1.41, -1.1, 1.11], "Si46": [1.12, -1.18, -1.38], "Si40": [-0.02, 2.47, -2.42], "Si39": [-2.52, -0.06, -2.43], "Si55": [-2.57, 2.48, 0.04], "Si70": [-0.09, -2.52, 2.56], "Si67": [2.54, 0.06, 2.62], "Si49": [2.56, -2.62, -0.05], "Si51": [2.66, 2.69, 0.06], "Si72": [-0.1, 2.7, 2.69], "Si35": [2.74, -0.09, -2.68], "Si71": [-2.77, -0.02, 2.72], "Si38": [0.02, -2.77, -2.72], "Si53": [-2.76, -2.73, 0.05], "Si32": [1.39, 1.35, -3.92], "Si63": [-1.48, 4.07, 1.39], "Si60": [-4.12, 1.39, 1.42], "Si44": [-4.01, 3.95, -1.27]}}, "change of HSE06's formation energy in a cell of twice the area, eV": 0.03, "higher_forms_without_the_electronic_search": {"HSE06": [{"eV_higher": 0.04, "net_spin_moment_mu_B": 0, "new_bonds_angstrom": {"Si46–Si61": 2.62, "Si46–Si64": 2.62}}], "r²SCAN": [{"eV_higher": 0.04, "net_spin_moment_mu_B": 0, "new_bonds_angstrom": {"Si46–Si61": 2.63, "Si46–Si64": 2.64}, "broken_bonds_angstrom": {"Si38–Si46": 2.67}}, {"eV_higher": 0.21, "net_spin_moment_mu_B": 0, "new_bonds_angstrom": {"Si46–Si64": 2.62, "Si47–Si64": 2.57, "Si61–Si64": 2.6}, "broken_bonds_angstrom": {"Si51–Si64": 2.77, "Si64–Si67": 2.82}}]}}], "HSE06's levels beyond that range, without the electronic search, eV": {"−2/−3": 1.73}, "agreement_of_the_functionals": {"formation_energies_of_one_sign": "5 of 5"}, "run_times": ["r²SCAN relaxation in our DFT code, 72 runs (236 to 237 atoms): 120 to 2,699 s each on 16 vCPUs (AMD EPYC, AMD EPYC 9755, Intel Xeon, Intel Xeon 6975P-C, Intel Xeon Platinum 8259CL).", "search of the defect's forms with the learned potential PET-MAD, 2 runs (236 atoms): 321 to 445 s each on 16 vCPUs (AMD EPYC).", "r²SCAN single point with a search for lower states in our DFT code, 7 runs (236 to 237 atoms): 243 to 1,275 s each on 16 vCPUs (AMD EPYC, Intel Xeon).", "r²SCAN rough single points on the proposed forms in our DFT code, 8 runs (236 atoms): 127 to 300 s each on 16 vCPUs (AMD EPYC, Intel Xeon).", "relaxations with a learned potential, and not DFT, 12 runs (236 atoms): 6 to 14 s each on one shared H100.", "HSE06 relaxation in our DFT code, 5 runs (236 to 237 atoms): 613 to 869 s each on 16 vCPUs (AMD EPYC).", "HSE06 single point with a search for lower states in our DFT code (237 atoms): 1,194 s on 32 vCPUs (AMD EPYC).", "HSE06 relaxation in our DFT code, 5 runs (236 atoms): 1,403 to 2,707 s each on 32 vCPUs (AMD EPYC, Intel Xeon).", "HSE06 relaxation in our DFT code, 7 runs (236 to 473 atoms): 32 to 131 s each on one H100.", "HSE06 single point with a search for lower states in our DFT code, 12 runs (236 atoms): 56 to 115 s each on one H100.", "HISS single point with a search for lower states in our DFT code, 5 runs (236 atoms): 79 to 104 s each on one H100.", "HISS single point with a search for lower states in our DFT code (237 atoms): 1,365 s on 32 vCPUs (AMD EPYC).", "TASK single point with a search for lower states in our DFT code, 5 runs (236 atoms): 16 to 27 s each on one H100.", "TASK single point with a search for lower states in our DFT code (237 atoms): 240 s on 16 vCPUs (AMD EPYC).", "HSE06 relaxation in our DFT code (474 atoms): 61 s on one H200."]}